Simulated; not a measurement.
{"formula": "KCo2SbCl8", "space_group": "R-3", "property": "magnetic ground state among collinear orders", "method": {"name": "r²SCAN+U+rVV10 (U = 2.3 eV on Co)", "program": "dft", "known_error": "On oxides and halides with a U in our tests, it told rightly whether a magnet has a net moment or is an antiferromagnet in 158 of 184, missed measured ordered moments by 0.3 μB on average, and gave an order to 10 of 11 that really have none. Its competing phases and elements may have used any of our builds. Put on one zero, their energies agreed within 0.13 meV per atom in nine of ten, but about one magnetic run in fifty ended in another state."}, "notes": ["The moments are spins alone, and a site's is that within a sphere whose radius is about 0.4 of its atom's shortest bond.", "A label such as Cl1 counts that element's sites, in the structure's order.", "The values with spin–orbit coupling rest on a further run, with no atom moved and the spins started along c. All the others leave it out.", "In our tests on five chlorides and bromides, the gap in r²SCAN with a U was up to 1.5 eV too narrow."], "caution": "Some of these results are doubtful; see the notes after them.", "values": {"magnetic_order": "antiferromagnetic", "kind_of_order_is_decided_in_this_method": true, "net_moment_μB_per_formula_unit": 0.0, "site_moments_μB": {"Co": [2.54, -2.54], "Cl1": [0.07, -0.07], "Cl2": [0.03, -0.03]}, "with_spin_orbit": {"sizes_of_spin_moments_μB": {"Co": 2.54}}, "without_it_on_the_same_k_points": {"sizes_of_spin_moments_μB": {"Co": 2.54}}, "list_of_orders": [{"order": "spins opposed in none of the Co–Co pairs at 5.74 Å and all at 5.85 Å", "energy_meV_per_magnetic_atom": -1.0}, {"order": "the ground state's order (spins opposed in all of the Co–Co pairs at 5.74 Å and all at 5.85 Å)", "energy_meV_per_magnetic_atom": -0.9}, {"order": "spins opposed in 1/3 of the Co–Co pairs at 5.74 Å and 1/3 at 5.85 Å", "energy_meV_per_magnetic_atom": -0.8}, {"order": "spins opposed in 2/3 of the Co–Co pairs at 5.74 Å and 1/3 at 5.85 Å", "energy_meV_per_magnetic_atom": -0.7}, {"order": "parallel spins", "energy_meV_per_magnetic_atom": 0}]}, "structure": {"cell": {"a": 6.327, "c": 26.987}, "sites": [["K", "3a", 0, 0, 0], ["Co", "6c", 0, 0, 0.2513], ["Sb", "3b", 0, 0, 0.5], ["Cl", "6c", 0, 0, 0.3327], ["Cl", "18f", 0.0003, 0.3142, 0.8903]], "relaxed_in": "r²SCAN+U+rVV10 (U = 2.3 eV on Co)", "starting_structure": "a calculated one from the Alexandria database"}, "ground_state": {"method": "r²SCAN+U+rVV10", "program": "dft", "energy_above_hull_meV_per_atom": 91}, "notes_on_the_results": {"notes": ["By their coarse meshes of k-points, the list's energies can be several meV off.", "Spins are opposed in all of the Co–Co pairs at 5.74 Å and in all at 5.85 Å. The spins form alternating (001) layers, 4.6 Å apart.", "This is the lowest state found from 14 collinear starts. The list's distances and energies, per Co, are from rougher runs with fewer k-points, on the structure relaxed from parallel spins. With the full k-points, and relaxed only where that promised a gain, this state lies 0.9 meV per Co below parallel spins. Relaxing this order promised next to no gain, so its structure is the one to which the parallel start relaxed. The order that is lowest in the list has no final run to set against this one, so the pattern of the opposed spins is in doubt. The list leaves out further states, from −0.1 up.", "The electrons with a U may settle in several states, and this is the lowest that a search found in this cell."]}}